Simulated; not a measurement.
{"formula": "Rh3CuIn2", "space_group": "P4/mmm", "property": "relaxed structure and formation energy", "method": {"name": "r²SCAN", "program": "dft", "known_error": "On alloys and other crystals with few anions or none in our tests, it missed measured formation enthalpies by 0.05 eV per atom and volumes by 1.5% on average. Its competing phases and elements may have used any of our builds. Put on one zero, their energies agreed within 0.13 meV per atom in nine of ten, but about one magnetic run in fifty ended in another state."}, "notes": ["A learned potential took the relaxation's first steps, and DFT finished it. No distortion of lower symmetry was looked for, except any that an order of spins or orbitals brings, so the crystal may be unstable against one.", "The hull is built from a list of measured and predicted phases of these elements, in the same method. Most of those were relaxed by a learned potential and then loosely by DFT, which in a few left the potential's cell as it was.", "In our tests the cohesive energies of 22 transition metals missed by 0.4 eV per atom on average, and a compound carries its elements' errors in proportion.", "The states at the Fermi level are averaged over about 0.1 eV.", "A label such as Rh1 counts that element's sites, in the structure's order.", "The formation energy is relative to fcc Rh, fcc Cu and tetragonal In.", "Our list of phases has no other structure of this formula, so none was compared."], "values": {"formation_energy_eV_per_atom": -0.322, "energy_above_hull_meV_per_atom": 36, "cohesive_energy_eV_per_atom": 4.49, "band_gap_eV": 0.0, "states_at_fermi_level_per_eV_per_atom": 0.49, "unenhanced_sommerfeld_coefficient_mJ_per_K2_per_mol_of_atoms": 1.16, "density_g_per_cm3": 10.97, "volume_Å3_per_atom": 15.19, "magnetic_order": "none", "dimensions_of_bonding": 3, "is_polar": false, "nearest_neighbours_Å": {"Rh–Cu": 2.62, "Rh–In": 2.72}, "neighbours": {"Rh1": "8 In at 2.78 Å and 6 Rh (4 at 3.16 and 2 at 3.20 Å)", "Rh2": "4 Cu at 2.62 Å, 4 In at 2.72 Å and 6 Rh (1 at 2.73, 4 at 3.16 and 1 at 3.20 Å)", "Cu": "8 Rh at 2.62 Å and 2 In at 2.92 Å", "In": "8 Rh (4 at 2.72 and 4 at 2.78 Å), 1 Cu at 2.92 Å and 4 In at 3.16 Å"}, "shortest_distances_of_other_pairs_Å": {"Cu–Cu": 3.16}, "lowest_mixture_of_other_formulas": [{"formula": "Rh6CuIn5", "space_group": "Cmmm", "share_of_atoms": 0.8, "formation_energy_eV_per_atom": -0.448, "structure_is_from": "Alexandria"}, {"formula": "Cu", "share_of_atoms": 0.1}, {"formula": "Rh", "share_of_atoms": 0.1}], "energy_above_that_mixture_meV_per_atom": 36}, "structure": {"cell": {"a": 3.157, "c": 9.139}, "sites": [["Rh", "1a", 0, 0, 0], ["Rh", "2g", 0, 0, 0.3506], ["Cu", "1d", 0.5, 0.5, 0.5], ["In", "2h", 0.5, 0.5, 0.1805]], "relaxed_in": "r²SCAN", "before_relaxation": {"source": "a calculated one from the Alexandria database", "space_group": "P4/mmm", "cell": {"a": 3.198, "c": 9.248}, "sites": [["Rh", "1a", 0, 0, 0], ["Rh", "2g", 0, 0, 0.349], ["Cu", "1d", 0.5, 0.5, 0.5], ["In", "2h", 0.5, 0.5, 0.1805]]}}, "notes_on_the_results": {"notes": ["No lower state came from starting with parallel or opposed spins. The first, coarse run had moments, which died in the relaxation."]}, "run_times": {"relaxation_and_ground_state": ["The learned potential PET-MAD, first guess at the structure, which DFT may not use (6 atoms): 13 s on 4 vCPUs (Intel Xeon).", "r²SCAN single point, 13 runs: from 6 s (6 atoms, 384 k-points, light settings) to 35 s (12 atoms, 200 k-points, spin-polarised, light settings) on 4 vCPUs (AMD EPYC), summing to 3.4 min.", "r²SCAN relaxation, 2 runs (6 atoms, 392 k-points, spin-polarised, 5 steps): 9 to 12 s each on 16 vCPUs (AMD EPYC).", "r²SCAN single point with band energies (6 atoms, 486 k-points, bands at 234 k-points): 17 s on 4 vCPUs (AMD EPYC).", "Together these used 21 vCPU-minutes."]}}